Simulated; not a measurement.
{"formula": "VRu2Rh5", "space_group": "Fmm2", "property": "Bader charges", "method": {"name": "r²SCAN, with Bader's analysis of the density", "program": "our DFT code", "known_error": "In our tests on over 100 crystals, our DFT code's and VASP's mean charges of an element differed by 0.01 e in the median, and by about 0.3 e at most, in perchlorates, where our DFT code's match a calculation with all the electrons."}, "notes": ["Sites are numbered by element in the order of the structure's list, and are given only where an element's atoms differ by 0.05 e or more.", "A Bader charge is not an oxidation state: in a salt it's usually smaller, and in an alloy it also counts how the atoms share the space.", "Our own script averages the atoms' charges, and gives any maximum of the density on a bond between two like atoms of a non-metal or metalloid to those atoms.", "Electrons between the atoms, as in an electride, count as an atom's unless the density has a maximum there."], "values": {"mean_charges_e": {"V": 1.26, "Ru": 0.04, "Rh": -0.27}, "charges_of_unlike_sites_e": {"Rh1": -0.23, "Rh2": -0.29, "Rh3": -0.27}, "mean_basin_volumes_Å3": {"V": 9.1, "Ru": 13.8, "Rh": 14.3}}, "structure": {"cell": {"a": 5.378, "b": 8.579, "c": 9.386}, "sites": [["V", "4a", 0, 0, 0], ["Ru", "8c", 0, 0.247, 0.1587], ["Rh", "4a", 0, 0, 0.4971], ["Rh", "8b", 0.25, 0.25, 0.4116], ["Rh", "8d", 0.2506, 0, 0.2438]], "relaxed_in": "r²SCAN", "starting_structure": "a calculated one from the Alexandria database"}, "ground_state": {"method": "r²SCAN", "program": "our DFT code", "energy_above_hull_meV_per_atom": 52, "magnetic_order": "none"}, "run_times": {"this_property": ["Our DFT code, r²SCAN single point with Bader charges (8 atoms, 864 k-points): 78 s on 4 vCPUs (Intel Xeon)."]}}